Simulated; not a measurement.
{"formula": "Cu13MnSn3S16", "space_group": "P-43n", "property": "relaxed structure and formation energy", "method": {"name": "r²SCAN", "program": "dft", "known_error": "On magnetic metals in our tests, it missed measured formation enthalpies by 0.08 eV per atom and volumes by 2% on average. Its competing phases and elements may have used any of our builds. Put on one zero, their energies agreed within 0.13 meV per atom in nine of ten, but about one magnetic run in fifty ended in another state."}, "notes": ["A learned potential took the relaxation's first steps, and DFT finished it. No distortion of lower symmetry was looked for, except any that an order of spins or orbitals brings, so the crystal may be unstable against one.", "The values with spin–orbit coupling rest on a further run, with no atom moved and the spins started along c. All the others leave it out.", "The hull is built from a list of measured and predicted phases of these elements, in the same method. Most of those were relaxed by a learned potential and then loosely by DFT, which in a few left the potential's cell as it was.", "In our tests the cohesive energies of 22 transition metals missed by 0.4 eV per atom on average, and a compound carries its elements' errors in proportion.", "The states at the Fermi level are averaged over about 0.1 eV.", "A label such as Cu1 counts that element's sites, in the structure's order.", "Our list of phases has no other structure of this formula, so none was compared.", "r²SCAN can give a metal moments that are too large, or that the real one lacks, and can choose the wrong order."], "values": {"formation_energy_eV_per_atom": -0.443, "energy_above_hull_meV_per_atom": 0, "cohesive_energy_eV_per_atom": 3.8, "band_gap_eV": 0.0, "states_at_fermi_level_per_eV_per_atom": 0.39, "unenhanced_sommerfeld_coefficient_mJ_per_K2_per_mol_of_atoms": 0.91, "density_g_per_cm3": 4.75, "volume_Å3_per_atom": 18.56, "magnetic_order": "antiferromagnetic", "kind_of_order_is_decided_in_this_method": true, "net_moment_μB_per_formula_unit": 0.0, "formation_energy_with_spin_orbit_eV_per_atom": -0.441, "band_gap_with_spin_orbit_eV": 0.0, "states_at_fermi_level_with_spin_orbit_per_eV_per_atom": 0.39, "dimensions_of_bonding": 3, "is_polar": false, "nearest_neighbours_Å": {"Cu–S": 2.27, "Mn–S": 2.29, "Sn–S": 2.43}, "neighbours": {"Cu1 and Cu2": "4 S at 2.27 to 2.32 Å [CuS₄ tetrahedron]", "Cu3": "4 S (2 at 2.28 and 2 at 2.33 Å) and 1 Mn at 2.71 Å [CuS₄ tetrahedron, angles 107 to 114°]", "Mn": "4 S at 2.29 Å and 6 Cu at 2.71 Å [MnS₄ tetrahedron]", "Sn": "4 S at 2.43 Å [SnS₄ tetrahedron]", "S1": "1 Mn at 2.29 Å and 4 Cu (1 at 2.32 and 3 at 2.33 Å)", "S2": "3 Cu (1 at 2.27 and 2 at 2.28 Å) and 1 Sn at 2.43 Å"}, "shortest_distances_of_other_pairs_Å": {"Cu–Cu": 3.76, "Cu–Sn": 3.76}, "lowest_mixture_of_other_formulas": [{"formula": "Cu3SnS4", "space_group": "I-42m", "share_of_atoms": 0.727, "formation_energy_eV_per_atom": -0.435, "structure_is_from": "Alexandria"}, {"formula": "Cu3S2", "space_group": "P-42_1m", "share_of_atoms": 0.189, "formation_energy_eV_per_atom": -0.267, "structure_is_by_analogy": true}, {"formula": "CuMn2S4", "space_group": "Fd-3m", "share_of_atoms": 0.053, "formation_energy_eV_per_atom": -0.788, "structure_is_by_analogy": true}, {"formula": "MnS", "space_group": "F-43m", "share_of_atoms": 0.03, "formation_energy_eV_per_atom": -1.12, "structure_is_from": "the Materials Project"}], "energy_above_that_mixture_meV_per_atom": 0}, "structure": {"cell": {"a": 10.699}, "sites": [["Cu", "6c", 0.25, 0.5, 0], ["Cu", "8e", 0.2486, 0.2486, 0.2486], ["Cu", "12f", 0.2531, 0, 0], ["Mn", "2a", 0, 0, 0], ["Sn", "6d", 0.25, 0, 0.5], ["S", "8e", 0.1234, 0.1234, 0.1234], ["S", "24i", 0.1197, 0.1328, 0.6308]], "relaxed_in": "r²SCAN", "before_relaxation": {"source": "a guess, made by putting other elements into another crystal's structure, and relaxing or resizing it with learned potentials", "space_group": "P-43n", "cell": {"a": 10.691}, "sites": [["Cu", "6c", 0.25, 0.5, 0], ["Cu", "8e", 0.2502, 0.2502, 0.2502], ["Cu", "12f", 0.2519, 0, 0], ["Mn", "2a", 0, 0, 0], ["Sn", "6d", 0.25, 0, 0.5], ["S", "8e", 0.1238, 0.1238, 0.1238], ["S", "24i", 0.119, 0.1324, 0.6311]]}}, "notes_on_the_results": {"notes": ["Through its 4 S, Cu1 shares corners with 8 Cu (Cu–S–Cu 111 to 112°) and 4 Sn. Through its 4 S, Cu2 shares corners with 9 Cu (Cu–S–Cu 108 to 113°), 1 Mn and 3 Sn. Through its 4 S, Cu3 shares an edge with 1 Mn, and corners with 10 Cu (Cu–S–Cu 108 to 113°) and 2 Sn. Through its 4 S, Mn shares edges with 6 Cu, and corners with 4 Cu. Through its 4 S, Sn shares corners with 12 Cu.", "The formation energy is relative to fcc Cu, antiferromagnetic δ-Mn (lower in r²SCAN than its usual form), grey Sn and orthorhombic S₈.", "The MnS in the mixture lies 45 meV per atom below its usual form, which is in space group Fm-3m (COD 9008675).", "The relaxed crystal is itself among the listed phases, one built by analogy with a form of Cu₁₃Sn₃VS₁₆."]}, "run_times": {"relaxation_and_ground_state": ["The learned potential PET-OMat, first guess at the structure, which DFT may not use (66 atoms): 16 s on 4 vCPUs (AMD EPYC).", "r²SCAN single point, 17 runs (spin-polarised): from 28 s (66 atoms, 3×3×3 k-mesh) to 12 min (132 atoms, 32 k-points, light settings) on 16 vCPUs, summing to 36 min.", "r²SCAN relaxation, 8 runs (66 atoms, spin-polarised): from 1.7 min (32 k-points, 4 steps) to 4.2 min (108 k-points, 2 steps) on 16 vCPUs (Intel Xeon), summing to 24 min.", "r²SCAN single point with band energies (66 atoms, 5×5×5 k-mesh, bands at 23 k-points, spin-polarised): 5.3 min on 16 vCPUs (Intel Xeon).", "r²SCAN single point with density of states (66 atoms, 3×3×3 k-mesh, 6×6×6 k-mesh for the density of states, spin-polarised): 2.1 min on 16 vCPUs (AMD EPYC).", "r²SCAN+SOC single point with density of states (66 atoms, 3×3×3 k-mesh, 6×6×6 k-mesh for the density of states): 16 min on 16 vCPUs (Intel Xeon).", "Together these used 22 vCPU-hours."]}}